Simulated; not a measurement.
{"formula": "MoO3", "space_group": "Pnma", "property": "Seebeck coefficient against doping and temperature", "of": {"carriers": "electrons"}, "method": {"name": "Boltzmann equation at a constant relaxation time, on r²SCAN's bands with spin–orbit coupling", "program": "The DFT code and BoltzTraP2 26.3.1", "known_error": "In our only tests with gaps over 1 eV in r²SCAN, on three oxides and TiCoSb, whose gaps reach 2.2 eV, it fell short of all 14 measured coefficients, typically by a third."}, "notes": ["BoltzTraP2 interpolated the bands from 469 k-points that symmetry leaves distinct, and misses further points near the edges by about 1 meV.", "Each mass is that of one parabolic band with as many electrons and the same conductivity or Seebeck coefficient.", "The values without an axis are for grains of all orientations side by side.", "While one sign of carrier conducts, the coefficient depends on how the relaxation time changes with energy, and not on its length. The second set of values has scattering in proportion to the density of states, which in doped crystals missed measurements by more, nearly always falling short, and sometimes had the wrong sign.", "The highest power factor is sought among the dopings of 10¹⁷ to 10²¹ per cm³ that give the coefficient the carriers' own sign, and leave the Fermi level within 0.5 eV of the gap.", "Doping only moves the Fermi level in the static crystal's bands, which is crude at 10²¹ per cm³. Phonon drag and polarons are left out, and whether the crystal can be so doped or so heated isn't calculated.", "The remaining notes are on the crystal's structure and ground state.", "A crystal with this formula and space group has been made, but this one began from another, predicted structure, and needn't have the same arrangement of atoms.", "The gap in r²SCAN is typically 20 to 30% too narrow, by our tests."], "structure": {"cell": {"a": 7.186, "b": 5.565, "c": 5.523}, "sites": [["Mo", "4c", 0.2592, 0.25, 0.167], ["O", "4c", 0.4968, 0.25, 0.3115], ["O", "8d", 0.2151, 0.5078, 0.4743]], "relaxed_in": "r²SCAN", "starting_structure": "a guess, made by putting other elements into another crystal's structure, and relaxing or resizing it with learned potentials"}, "values": {"net_doping_per_cm3": [1e+18, 1e+19, 1e+20, 1e+21], "seebeck_coefficient_microvolt_per_K": {"300 K": [-605, -409, -225, -60], "600 K": [-689, -491, -294, -107], "900 K": [-728, -530, -332, -140]}, "seebeck_coefficient_with_scattering_by_density_of_states_microvolt_per_K": {"300 K": [-466, -277, -140, -52], "600 K": [-625, -428, -245, -93], "900 K": [-690, -492, -298, -122]}, "seebeck_coefficient_by_axis_microvolt_per_K": {"a": {"300 K": [-602, -406, -223, -60], "600 K": [-688, -489, -293, -106], "900 K": [-728, -529, -331, -139]}, "b": {"300 K": [-609, -414, -229, -61], "600 K": [-691, -493, -296, -108], "900 K": [-730, -531, -333, -140]}, "c": {"300 K": [-613, -417, -231, -62], "600 K": [-693, -494, -297, -109], "900 K": [-731, -533, -335, -141]}}, "conductivity_over_relaxation_time_1e18_per_ohm_m_s": {"300 K": [0.044, 0.44, 4.3, 41], "600 K": [0.042, 0.42, 4.2, 40], "900 K": [0.04, 0.4, 4.0, 38]}, "conductivity_over_relaxation_time_by_axis_1e18_per_ohm_m_s": {"a": {"300 K": [0.089, 0.89, 8.8, 82], "600 K": [0.084, 0.84, 8.4, 79], "900 K": [0.081, 0.8, 8.0, 76]}, "b": {"300 K": [0.021, 0.21, 2.2, 21], "600 K": [0.021, 0.21, 2.1, 20], "900 K": [0.02, 0.2, 2.0, 20]}, "c": {"300 K": [0.021, 0.21, 2.1, 21], "600 K": [0.021, 0.21, 2.1, 20], "900 K": [0.02, 0.2, 2.0, 20]}}, "fermi_level_above_the_conduction_band_bottom_eV": {"300 K": [-0.09, -0.03, 0.03, 0.17], "600 K": [-0.27, -0.15, -0.02, 0.16], "900 K": [-0.46, -0.28, -0.09, 0.14]}, "conductivity_mass_in_electron_masses": {"300 K": [0.64, 0.64, 0.65, 0.69], "600 K": [0.67, 0.67, 0.67, 0.71], "900 K": [0.7, 0.7, 0.7, 0.73]}, "seebeck_mass_in_electron_masses": {"300 K": [2.4, 2.4, 2.6, 2.1], "600 K": [2.3, 2.3, 2.3, 2.0], "900 K": [2.1, 2.1, 2.0, 1.8]}, "highest_power_factor_over_relaxation_time_1e10_W_per_m_K2_s": {"300 K": 26, "600 K": 53, "900 K": 78}, "doping_at_that_power_factor_per_cm3": {"300 K": 3e+20, "600 K": 5e+20, "900 K": 7e+20}, "seebeck_coefficient_at_that_power_factor_microvolt_per_K": {"300 K": -155, "600 K": -166, "900 K": -170}, "gap_of_these_bands_eV": 2.07}, "ground_state": {"method": "r²SCAN", "program": "dft", "energy_above_hull_meV_per_atom": 0, "magnetic_order": "none"}, "notes_on_the_results": {"notes": ["The bands have a gap of 2.07 eV, against a gap of 2.09 eV without spin–orbit coupling.", "Within 0.3 eV of their bottom, the conduction bands have minima at Γ (one valley), at the zone-boundary point k = (0, 0.5, 0.5) (one valley, 0.06 eV higher) and at Γ (one valley, 0.13 eV higher). Here k is in the reciprocal axes of the conventional cell. Valleys with a barrier of under 15 meV between them count as one."]}, "run_times": {"this_property": ["r²SCAN+SOC single point with band energies, 3 runs (16 atoms, 48 k-points): from 9 s (bands at 45 k-points) to 46 s (bands at 244 k-points) on 16 vCPUs, summing to 85 s.", "BoltzTraP2, band interpolation and Boltzmann transport (16 atoms, 16 bands, 469 irreducible k-points): 9 s on 4 vCPUs (AMD EPYC).", "BoltzTraP2, band interpolation and search for valleys (16 atoms, 16 bands, 469 irreducible k-points): 4 s on 4 vCPUs (AMD EPYC).", "Together these used 24 vCPU-minutes."]}}